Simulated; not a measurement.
{"formula": "AcFe2PaO8", "space_group": "I-4m2", "property": "refractive index and optical absorption", "method": {"name": "r²SCAN+U by independent particles, moved to HSE06's gap, without excitons, local fields, phonons or spin–orbit coupling", "program": "dft", "known_error": "We have no test on magnets, and in our tests on 54 other crystals with direct gaps over 1.2 eV, it missed the refractive index measured below the gap by 3% on average."}, "notes": ["The onsets share the error of HSE06's gap. In our tests on 44 magnetic insulators of 3d metals, HSE06 missed the measured gap, mostly an edge of absorption, by 0.7 eV on average, and was usually too wide.", "The remaining notes are on the crystal's structure and ground state.", "Few compounds of Pa have been made, so a missing competing phase is likelier than usual.", "In our tests on oxides, the gap in r²SCAN with a U missed measured ones by 0.5 eV on average, and was about as often too wide as too narrow.", "With spin–orbit coupling a gap in r²SCAN+U is usually too narrow, so it needn't be nearer the real one than the gap without.", "r²SCAN+U can choose the wrong magnetic order, or give one to a crystal that really has none."], "caution": "Some of these results are doubtful; see the notes after them.", "values": {"refractive_index_at_long_wavelengths": 2.27, "electronic_permittivity": 5.17, "refractive_index_at_589_nm": 2.55, "refractive_index_at_589_nm_by_polarisation": {"across c": 2.47, "along c": 2.72}, "birefringence_at_long_wavelengths": 0.184, "birefringence_at_589_nm": 0.302, "abbe_number": null, "onset_of_direct_absorption_at_1_per_μm_eV": 2.27, "onset_above_band_gap_eV": 0.37, "onset_of_direct_absorption_at_10_per_μm_eV": 2.45, "direct_absorption_at_589_nm_per_μm": 0, "efficiency_of_an_ideal_solar_cell_0.5_μm_thick_by_direct_absorption_percent": 13.8}, "structure": {"cell": {"a": 7.25, "c": 6.691}, "sites": [["Fe", "2a", 0, 0, 0], ["Fe", "2c", 0, 0.5, 0.25], ["Ac", "2b", 0, 0, 0.5], ["Pa", "2d", 0, 0.5, 0.75], ["O", "8i", 0.2039, 0, 0.1792], ["O", "8i", 0.3341, 0, 0.5695]], "relaxed_in": "r²SCAN+U (U = 2.5 eV on Fe)", "starting_structure": "a calculated one from the Alexandria database"}, "ground_state": {"method": "r²SCAN+U", "program": "dft", "energy_above_hull_meV_per_atom": 183, "magnetic_order": "antiferromagnetic"}, "notes_on_the_results": {"notes": ["Every transition is moved up by 1.11 eV, which makes the least direct gap 2.18 eV, as in HSE06. The band gap in HSE06 is 1.91 eV, and without phonons nothing is absorbed between the two.", "The transition across r²SCAN+U's least direct gap is forbidden or nearly so: its Kane energy 2|p|²/m is under 0.01 eV. No transition at that point up to 3.0 eV higher has a mean Kane energy of 1 eV.", "Some polarisation reaches 1 per μm at 2.25 eV, and at 2.40 eV all of them do, a spread of 0.15 eV. By axis, it is first reached at 2.26 eV across c and 2.35 eV along c.", "Up to 9 eV, the mean ε₂, smoothed by 0.1 eV, has peaks of 3.0 at 2.7 eV and 5.5 at 5.7 eV.", "The mean index rises by 0.0885 from 656 to 486 nm, for an Abbe number of 17.6, which doesn't count, since the crystal absorbs at or near those wavelengths.", "Sunlight (AM1.5G) offers 16.8 mA/cm² above the band gap of 1.91 eV, of which a film 500 nm thick on a mirror, with no reflection at its front, absorbs 9.4 by direct transitions. With only the radiative loss of a perfect absorber with that gap, a film's efficiency would be 13.8%. That is as uncertain as the absorption near the edge.", "The shift exceeds the gap that it corrects, so the strength of the absorption near the edge is uncertain. Where that absorption is strong, the index is uncertain too, even at long wavelengths. In a magnet one shift for all transitions is crude, and those within an ion's own shell, which colour many such crystals, are missing. Its magnetic order, with its orbitals, has less symmetry than the given structure, and so adds to any difference between polarisations. Domains, or warmth, would average that part out. If p, d or f levels of Pa form a band edge, spin–orbit coupling mixes them, which can brighten a weak or forbidden transition, though not one that parity forbids, and can shrink the spread between polarisations. r²SCAN+U misplaces the f levels of Pa, so the transitions from or to them are unreliable.", "The order of its spins splits polarisations that the given structure makes alike, so the spread of the onsets is unsure, and the birefringence may owe something to that order.", "Spin–orbit coupling, which is left out, narrows the band gap by an estimated 0.10 eV, and may move the onsets by as much. The absorption at 589 nm could then be much stronger."]}, "run_times": {"this_property": ["HSE06 single point with band energies (24 atoms, 16 k-points, bands at 4 k-points, spin-polarised): 4.3 min on 32 vCPUs (Intel Xeon).", "r²SCAN+U single point with independent-particle optics, 2 runs (24 atoms, 108 k-points, spin-polarised): 2.5 min (1 k-point for the optics, 100 empty bands) and 60 min (143 empty bands, k·p interpolation between the k-points) on 16 vCPUs (Intel Xeon).", "Together these used 19 vCPU-hours."]}}